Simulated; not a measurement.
{"formula": "Cu2ZnSiTe4", "space_group": "I-42m", "property": "core-level binding energy in X-ray photoemission", "of": {"line": "Zn 2p3/2"}, "method": {"name": "HSE06 without the valence electrons' spin–orbit coupling, with a core electron taken out of one atom in a supercell of 64 atoms, and the valence electrons relaxed (ΔSCF)", "program": "dft", "known_error": "In our tests without moments, this calculation in HSE06 put 15 measured lines of elements past Ti too low by 0.4 to 2.8 eV, so only differences between one element's crystals should be set against measurements."}, "notes": ["The hole leaves the supercell charged. The DFT code adds 0.16 eV for its periodic images, with the electrons' permittivity of 10.8 to 11.7 that it gives in r²SCAN.", "Counted from the valence band's top, an energy tells as much of that top as of the atom's charge, and a spectrum that is counted from the Fermi level would lie higher.", "If the valence band's top is mainly of the p states of Te, spin–orbit coupling would raise it, and the energy with it, by tenths of an eV.", "The energies are the calculation's own, with no measured line to set their scale. In the supercell, the DFT code's search for a lower state of the electrons was off. Satellites, vibrations and surfaces are left out.", "The remaining notes are on the crystal's structure and ground state.", "r²SCAN+rVV10 puts Cu's and Ag's filled d levels too high, so such a compound's gap is typically 0.6 to 1.1 eV too narrow, and can close.", "With spin–orbit coupling a gap in r²SCAN+rVV10 is usually too narrow, so it needn't be nearer the real one than the gap without."], "structure": {"cell": {"a": 5.947, "c": 11.842}, "sites": [["Cu", "4d", 0, 0.5, 0.25], ["Zn", "2a", 0, 0, 0], ["Si", "2b", 0, 0, 0.5], ["Te", "8i", 0.2422, 0.2422, 0.3703]], "relaxed_in": "r²SCAN+rVV10", "starting_structure": "a calculated one from the Materials Project"}, "values": {"binding_energy_from_the_valence_band_top_eV": 1019.22, "counted_from": "the valence band's top"}, "ground_state": {"method": "r²SCAN+rVV10", "program": "dft", "energy_above_hull_meV_per_atom": 11, "magnetic_order": "none"}, "notes_on_the_results": {"notes": ["The same calculation in plain r²SCAN gives 1024.86 eV. Part of that difference is the core's own, and alike in all of the element's crystals."]}, "run_times": {"this_property": ["HSE06 single point (8 atoms, 72 k-points): 31 s on 16 vCPUs (AMD EPYC).", "r²SCAN DFPT permittivity and Born charges with their ground state (8 atoms, 147 k-points, 147-point k-mesh for the density and further k-points of its own for the field's response): 35 s on 16 vCPUs (AMD EPYC).", "pydefect, image-charge correction: 2 s on 4 vCPUs (AMD EPYC).", "HSE06 ΔSCF core-level binding energy from a ground state and a spin-polarised core-hole run (64 atoms, 9 k-points): 51 min on 32 vCPUs (Intel Xeon).", "r²SCAN+rVV10 single point (8 atoms, 72 k-points): 13 s on 4 vCPUs (AMD EPYC).", "r²SCAN single point (8 atoms, 72 k-points): 9 s on 4 vCPUs (AMD EPYC).", "r²SCAN ΔSCF core-level binding energy from a ground state and a spin-polarised core-hole run (64 atoms, 9 k-points): 3.2 min on 16 vCPUs (AMD EPYC).", "Together these used 28 vCPU-hours."]}}